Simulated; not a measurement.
{"formula": "FePt3", "space_group": "P6_3/mmc", "property": "Bader charges", "method": {"name": "r²SCAN, with Bader's analysis of the density", "program": "our DFT code", "known_error": "In our tests on over 100 crystals, our DFT code's and VASP's mean charges of an element differed by 0.01 e in the median, and by about 0.3 e at most, in perchlorates, where our DFT code's match a calculation with all the electrons."}, "notes": ["A Bader charge is not an oxidation state: in a salt it's usually smaller, and in an alloy it also counts how the atoms share the space.", "Our own script averages the atoms' charges, and gives any maximum of the density on a bond between two like atoms of a non-metal or metalloid to those atoms.", "Electrons between the atoms, as in an electride, count as an atom's unless the density has a maximum there.", "The values leave out spin–orbit coupling.", "The remaining notes are on the crystal's structure and ground state.", "r²SCAN puts the magnetic metals Cr, Fe and Co too low in energy beside many of their compounds, so one that has been made can seem unstable, most of all where that element is among its competing phases.", "r²SCAN can give a metal moments that are too large, or that the real one lacks, and can choose the wrong order."], "values": {"mean_charges_e": {"Fe": 1.04, "Pt": -0.35}, "mean_basin_volumes_Å3": {"Fe": 9.5, "Pt": 16.5}}, "structure": {"cell": {"a": 5.527, "c": 4.454}, "sites": [["Fe", "2c", "1/3", "2/3", 0.25], ["Pt", "6h", 0.832, 0.664, 0.25]], "relaxed_in": "r²SCAN", "starting_structure": "a calculated one from the Alexandria database"}, "ground_state": {"method": "r²SCAN", "program": "our DFT code", "energy_above_hull_meV_per_atom": 48, "magnetic_order": "ferromagnetic"}, "notes_on_the_results": {"notes": ["The remaining notes are on the crystal's structure and ground state.", "The crystal lies 48 meV per atom above another structure of this formula, a measured one (COD 9013737) in space group Pm-3m."]}, "run_times": {"this_property": ["Our DFT code, r²SCAN single point with Bader charges (8 atoms, 891 k-points, spin-polarised): 76 s on 4 vCPUs (AMD EPYC)."]}}